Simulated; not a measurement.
{"material": "amorphous SiO₂/largely crystalline HfO₂ with an oxide layer of 75% Th and 25% Al", "family": "dipole layers between amorphous silica and largely crystalline hafnia", "design": {"dopant": "Th", "codopant": "Al", "share": 25}, "added_cations_1e14_per_cm2": {"Al": 1.81, "Th": 5.44}, "method": "Learned potentials made this structure. NEP89 quenched the two films, and PET-MAD relaxed them, and then, with every mass set to 25 u, melted the middle of the stack at 5000 K, held it at 3200 K for 4.5 ps, cooled it to 1400 K in 9 ps and then to 100 K, and relaxed it. r²SCAN at 500 eV (PAW, Γ point, dipole correction) then relaxed it for up to 12 steps, towards 0.12 eV/Å. Atoms tagged 0 stayed where the potentials put them, and those tagged 2 moved as one body. The undoped stacks' and crystalline oxides' values were calculated beforehand in the DFT code, with the same PAW files. A threshold shift is the vacuum step of a blank, which is the same stack with a layer of HfO₂, less this stack's.", "check_against_measurements": "This method missed its check: for six elements, differences between mean shifts were 0.32 V off, where 0.25 was allowed and predicting no change gives 0.44. That supports a large change's direction, and not its size. The other quantities are unchecked. Measured with Al alone, in other stacks: +40 mV for each 10¹⁴/cm² (Suarez-Segovia et al., IEEE Electron Device Letters), and +0.12 V for 0.56 nm of its oxide (Zheng et al., IEEE Transactions on Electron Devices, 2022). No measured shift was compared for Th.", "limits": "There is no silicon channel, gate metal or fixed charge, and the layer was put at the interface by hand. The potentials have no explicit long-range electrostatics. PET-MAD's energies favour large dipoles more than r²SCAN's do, so it probably exaggerates differences between layers. The slab's free faces can set its gap. The melt's height is fixed by an assumed volume for each oxide, which the added thickness mostly repeats.", "note": "This is one small glass. Its step scatters from glass to glass by 0.6 to 1.2 V, depending on the layer, so only the mean of many is a prediction. A state's shares are as the DFT code divides it among the atoms, and another division would give other shares.", "zero_of_the_shifts": "The blank only adds HfO₂ to HfO₂, which should shift nothing, yet its vacuum step lies 0.26 ± 0.05 V from that of the stack with no layer, for an unknown cause. So the zero of these shifts is unsure by about that much, and those from the blank were mostly more negative than the measured ones. This layer's mean shift is negative from the blank and positive from the stack with no layer, so the calculation doesn't show which way it moves a threshold.", "threshold_shift_of_all_cells_V": {"mean": -0.252, "standard_error": 0.064, "cells": 127, "mean_from_the_stack_with_no_layer": 0.019}, "r2SCAN": {"vacuum_step_hafnia_less_silica_eV": -0.876, "slab_gap_eV": 4.051, "highest_filled_state_shares": {"O": 0.95, "Si": 0.03, "Hf": 0.0, "Th": 0.02, "Al": 0.0}, "lowest_empty_state_shares": {"O": 0.36, "Si": 0.0, "Hf": 0.37, "Th": 0.27, "Al": 0.0}, "threshold_shift_V": -0.978, "largest_force_left_eV_per_angstrom": 1.807, "dopants": {"Al": {"effective_coordination_number": 4.46, "oxygen_bond_angstrom": 1.81, "share_of_its_oxygens_on_Si": 0.0, "share_of_its_oxygens_on_Hf": 0.75}, "Th": {"effective_coordination_number": 5.57, "oxygen_bond_angstrom": 2.322, "share_of_its_oxygens_on_Si": 0.28, "share_of_its_oxygens_on_Hf": 0.72}}, "Si_O_Si_bridges": 43, "oxygens_on_one_Si": 10, "O_O_bonds": 0}, "structure_from_the_learned_potentials": {"cell_angstrom": [10.5, 10.5, 29.0], "elements": "O O O O O O O O O O Si O O Si O Si O Si Si Si O O Si O Si Si O O O O O O O O O Si Si Si Si O O O O Si Si Si Si O O O O O O Si O Si Si Si O Si Si O O O Si O O O O O O O Hf O O Hf O O O Hf Hf O Hf O Hf Hf Hf Hf O Hf O O Hf O O O Hf Hf Hf O O O O O O O O O O O O Hf Hf O Hf Hf O O O Hf O O Hf O O O O O Hf O O O O O O Hf O O Hf O O O O Hf Th O O O Th O O Al O O O O Al Th O O O Th O O Th O Th", "tags": "00000010100110011001011100111000000101111111001101010010101110101011111111121122221111221121212211222221111222121122121111112121212212212211222211111111111111111111111", "positions_angstrom": [[5.554, 1.892, 6.088], [6.562, 4.452, 5.58], [10.26, 9.547, 7.526], [0.335, 1.472, 8.644], [4.855, 10.169, 7.453], [3.696, 0.195, 5.112], [8.069, 6.58, 11.955], [0.95, 10.071, 5.199], [3.252, 7.763, 13.448], [6.982, 8.707, 7.554], [5.445, 3.518, 6.383], [3.159, 5.484, 12.118], [4.37, 0.706, 11.466], [2.313, 3.588, 6.016], [0.058, 5.784, 7.791], [3.552, 7.041, 9.368], [3.716, 7.093, 18.069], [0.138, 5.9, 6.177], [1.889, 1.726, 8.248], [3.889, 6.965, 12.217], [4.656, 7.613, 8.358], [1.985, 7.068, 8.923], [10.338, 7.056, 14.593], [7.889, 3.413, 9.206], [2.177, 0.62, 5.572], [10.296, 10.442, 8.854], [8.629, 2.015, 11.289], [10.253, 0.778, 12.884], [6.467, 1.356, 10.167], [8.821, 9.131, 5.495], [3.919, 3.954, 5.925], [5.776, 3.847, 7.972], [0.394, 7.495, 5.827], [2.238, 0.575, 7.181], [6.264, 9.827, 5.312], [5.813, 0.108, 10.965], [7.304, 8.705, 5.94], [3.243, 1.734, 10.978], [0.796, 5.969, 9.24], [9.593, 4.474, 12.102], [10.498, 6.696, 13.025], [6.538, 5.534, 10.117], [3.628, 7.756, 10.83], [3.045, 4.667, 10.681], [7.601, 5.665, 6.023], [6.919, 4.729, 8.776], [10.332, 9.874, 11.993], [5.49, 6.653, 12.368], [7.612, 5.646, 7.645], [3.931, 5.477, 9.599], [9.173, 5.46, 5.576], [8.689, 0.603, 9.014], [2.057, 3.175, 7.564], [10.387, 9.056, 5.983], [0.041, 9.859, 10.341], [5.102, 0.3, 5.969], [6.708, 5.74, 11.721], [5.566, 8.991, 8.318], [1.551, 4.692, 10.019], [2.065, 8.85, 13.725], [7.987, 1.863, 9.811], [7.103, 7.134, 5.486], [6.715, 4.342, 12.56], [1.957, 2.213, 5.15], [9.625, 6.043, 11.829], [1.336, 4.87, 5.666], [5.714, 9.411, 9.862], [1.23, 9.132, 12.376], [3.806, 3.29, 11.088], [10.217, 6.455, 10.357], [2.923, 1.495, 9.432], [6.436, 10.013, 12.335], [4.575, 4.072, 17.189], [6.55, 4.832, 17.891], [8.362, 7.203, 20.242], [1.452, 7.232, 22.355], [2.68, 10.28, 14.131], [1.892, 4.464, 19.83], [8.451, 5.866, 23.831], [10.202, 4.566, 23.46], [4.954, 1.982, 22.358], [4.954, 5.863, 23.828], [0.084, 5.441, 19.677], [8.423, 1.876, 20.16], [1.445, 1.493, 13.815], [8.914, 8.355, 18.586], [6.7, 9.815, 23.458], [6.704, 4.57, 23.458], [8.606, 4.716, 19.69], [6.53, 0.633, 19.558], [6.7, 8.343, 22.066], [4.898, 1.832, 20.191], [1.451, 1.981, 22.36], [0.137, 4.134, 17.902], [1.45, 8.672, 23.881], [8.449, 0.613, 23.835], [7.244, 5.951, 16.148], [10.121, 0.62, 19.756], [10.199, 9.817, 23.458], [3.202, 3.092, 22.074], [10.202, 3.093, 22.072], [8.448, 8.672, 23.878], [4.955, 3.423, 23.885], [0.949, 0.761, 15.718], [3.457, 8.872, 16.288], [4.352, 4.363, 19.217], [9.859, 1.333, 17.866], [4.948, 0.613, 23.83], [10.202, 8.342, 22.068], [3.201, 8.344, 22.068], [2.928, 4.695, 16.298], [8.451, 7.231, 22.353], [3.337, 6.043, 19.764], [0.954, 8.283, 14.829], [4.95, 7.231, 22.354], [3.203, 4.566, 23.46], [1.316, 1.786, 20.214], [1.452, 5.862, 23.829], [5.559, 5.015, 15.472], [6.896, 5.972, 19.682], [8.36, 0.577, 15.469], [1.972, 1.715, 11.903], [5.194, 8.442, 17.092], [1.549, 7.0, 20.112], [8.452, 3.424, 23.885], [10.233, 6.791, 18.262], [10.199, 5.814, 21.873], [8.19, 9.965, 19.494], [8.452, 1.98, 22.36], [5.484, 9.768, 18.539], [1.451, 3.42, 23.888], [3.194, 0.565, 21.874], [9.067, 9.095, 12.619], [3.202, 5.816, 21.874], [10.197, 0.564, 21.875], [3.058, 2.692, 19.703], [4.951, 8.671, 23.881], [6.699, 0.565, 21.874], [1.031, 4.211, 16.116], [0.134, 9.252, 19.379], [1.448, 0.612, 23.832], [6.703, 5.815, 21.871], [6.704, 3.094, 22.071], [3.2, 9.818, 23.459], [8.497, 3.216, 18.003], [9.781, 9.14, 16.906], [8.387, 4.323, 15.908], [3.142, 2.39, 14.492], [1.602, 8.354, 17.726], [6.923, 1.558, 17.766], [5.204, 2.467, 16.143], [6.658, 1.269, 15.938], [5.138, 6.864, 20.264], [6.7, 2.087, 14.206], [3.166, 2.532, 17.768], [6.228, 7.66, 15.468], [9.888, 0.325, 16.401], [8.754, 2.825, 13.231], [2.266, 10.318, 18.065], [5.747, 10.238, 15.803], [0.457, 5.942, 15.57], [5.006, 3.464, 13.913], [8.756, 7.227, 14.996], [0.359, 3.104, 14.53], [7.408, 9.17, 14.102], [7.138, 7.269, 17.901], [3.367, 0.657, 16.326]]}, "structure_after_r2SCAN": {"cell_angstrom": [10.5, 10.5, 29.0], "elements": "O O O O O O O O O O Si O O Si O Si O Si Si Si O O Si O Si Si O O O O O O O O O Si Si Si Si O O O O Si Si Si Si O O O O O O Si O Si Si Si O Si Si O O O Si O O O O O O O Hf O O Hf O O O Hf Hf O Hf O Hf Hf Hf Hf O Hf O O Hf O O O Hf Hf Hf O O O O O O O O O O O O Hf Hf O Hf Hf O O O Hf O O Hf O O O O O Hf O O O O O O Hf O O Hf O O O O Hf Th O O O Th O O Al O O O O Al Th O O O Th O O Th O Th", "tags": "00000010100110011001011100111000000101111111001101010010101110101011111111121122221111221121212211222221111222121122121111112121212212212211222211111111111111111111111", "positions_angstrom": [[5.554, 1.892, 6.088], [6.562, 4.452, 5.58], [10.26, 9.547, 7.526], [0.335, 1.472, 8.644], [4.855, 10.169, 7.453], [3.696, 0.195, 5.112], [8.189, 6.602, 11.992], [0.95, 10.071, 5.199], [3.486, 7.773, 13.402], [6.982, 8.707, 7.554], [5.445, 3.518, 6.383], [3.363, 5.443, 12.085], [4.502, 0.763, 11.474], [2.313, 3.588, 6.016], [0.058, 5.784, 7.791], [3.544, 7.046, 9.335], [4.044, 7.202, 17.819], [0.138, 5.9, 6.177], [1.889, 1.726, 8.248], [4.035, 6.964, 12.155], [4.656, 7.613, 8.358], [1.988, 7.066, 8.881], [10.738, 6.824, 14.416], [7.906, 3.421, 9.171], [2.177, 0.62, 5.572], [10.296, 10.442, 8.854], [8.784, 2.068, 11.227], [10.393, 0.767, 12.748], [6.55, 1.378, 10.18], [8.821, 9.131, 5.495], [3.919, 3.954, 5.925], [5.776, 3.847, 7.972], [0.394, 7.495, 5.827], [2.238, 0.575, 7.181], [6.264, 9.827, 5.312], [5.922, 0.105, 10.946], [7.304, 8.705, 5.94], [3.377, 1.754, 10.908], [0.821, 5.958, 9.217], [9.725, 4.516, 12.181], [10.795, 6.78, 12.793], [6.613, 5.608, 10.077], [3.628, 7.739, 10.8], [3.137, 4.675, 10.628], [7.601, 5.665, 6.023], [6.919, 4.729, 8.776], [10.54, 9.86, 11.906], [5.643, 6.762, 12.256], [7.612, 5.646, 7.645], [3.973, 5.492, 9.525], [9.173, 5.46, 5.576], [8.714, 0.566, 9.039], [2.057, 3.175, 7.564], [10.387, 9.056, 5.983], [0.233, 9.825, 10.27], [5.102, 0.3, 5.969], [6.823, 5.786, 11.671], [5.566, 8.991, 8.318], [1.616, 4.713, 10.031], [2.347, 8.891, 13.701], [8.069, 1.89, 9.819], [7.103, 7.134, 5.486], [6.757, 4.365, 12.435], [1.957, 2.213, 5.15], [9.75, 6.05, 11.795], [1.336, 4.87, 5.666], [5.724, 9.429, 9.847], [1.471, 9.244, 12.387], [3.97, 3.306, 10.933], [10.199, 6.425, 10.273], [2.953, 1.45, 9.406], [6.592, 9.943, 12.246], [4.968, 3.952, 16.867], [6.911, 4.714, 17.497], [8.749, 7.075, 19.825], [1.837, 7.152, 21.936], [3.063, 10.341, 13.965], [2.241, 4.412, 19.483], [8.837, 5.786, 23.412], [10.587, 4.487, 23.041], [5.34, 1.903, 21.939], [5.34, 5.784, 23.408], [0.423, 5.399, 19.217], [8.818, 1.812, 19.741], [1.547, 1.394, 13.746], [9.156, 8.283, 18.146], [7.085, 9.736, 23.038], [7.09, 4.49, 23.039], [8.987, 4.62, 19.218], [6.9, 0.595, 19.181], [7.086, 8.263, 21.646], [5.246, 1.776, 19.767], [1.836, 1.901, 21.94], [0.552, 4.063, 17.502], [1.836, 8.592, 23.461], [8.835, 0.534, 23.416], [7.513, 5.793, 15.753], [10.48, 0.528, 19.365], [10.585, 9.738, 23.039], [3.588, 3.013, 21.655], [10.587, 3.013, 21.653], [8.834, 8.593, 23.458], [5.341, 3.343, 23.466], [1.2, 0.345, 15.496], [3.794, 8.861, 15.991], [4.749, 4.286, 18.883], [10.237, 1.253, 17.501], [5.334, 0.534, 23.411], [10.587, 8.263, 21.649], [3.587, 8.264, 21.649], [3.415, 4.981, 16.31], [8.837, 7.151, 21.934], [3.711, 5.962, 19.377], [1.277, 8.132, 14.77], [5.336, 7.152, 21.934], [3.588, 4.487, 23.041], [1.666, 1.717, 19.822], [1.838, 5.782, 23.409], [5.833, 4.768, 15.082], [7.26, 5.852, 19.287], [8.662, 0.94, 15.116], [2.168, 1.874, 11.915], [5.539, 8.363, 16.799], [1.905, 6.941, 19.68], [8.838, 3.344, 23.466], [10.587, 6.762, 17.775], [10.584, 5.734, 21.454], [8.532, 9.881, 19.148], [8.837, 1.901, 21.941], [5.836, 9.73, 18.205], [1.836, 3.341, 23.469], [3.58, 0.485, 21.454], [9.299, 9.02, 12.449], [3.587, 5.736, 21.455], [10.583, 0.485, 21.456], [3.375, 2.661, 19.348], [5.337, 8.592, 23.462], [7.084, 0.486, 21.455], [1.733, 3.935, 15.847], [0.413, 9.161, 18.842], [1.834, 0.533, 23.413], [7.089, 5.735, 21.451], [7.09, 3.014, 21.652], [3.586, 9.739, 23.039], [8.926, 3.118, 17.525], [9.539, 9.121, 16.367], [8.503, 4.076, 15.409], [2.934, 2.731, 14.683], [1.973, 8.261, 17.434], [7.222, 1.567, 17.401], [5.339, 2.237, 15.814], [6.896, 1.224, 15.59], [5.52, 6.768, 19.87], [6.719, 1.955, 13.83], [3.279, 2.609, 17.386], [6.464, 7.444, 15.13], [10.035, 0.272, 16.049], [8.9, 2.781, 13.271], [2.631, 10.269, 17.906], [6.25, 10.055, 15.527], [0.979, 5.559, 15.066], [5.081, 3.31, 13.566], [9.144, 6.897, 14.837], [0.392, 2.828, 14.582], [7.662, 8.976, 13.898], [7.395, 7.163, 17.55], [3.606, 0.594, 16.176]]}, "run_times": ["melt and quench of 2 cells with the learned potential PET-MAD, 64 runs (167 atoms): 3,600 to 5,682 s each on 4 vCPUs (AMD EPYC).", "r²SCAN relaxation, 127 runs (167 atoms): 162 to 1,112 s each on 16 vCPUs (AMD EPYC, Intel Xeon).", "HSE06 single point, 4 runs (167 atoms): 688 to 862 s each on 16 vCPUs (AMD EPYC, Intel Xeon)."]}